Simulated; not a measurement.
{"formula": "BiN2F3", "space_group": "P2_1/m", "property": "surface energy and band edges", "of": {"face": "(0 1 2)", "termination": "Bi, with NF at 0.22 Å beneath it as cut"}, "method": {"name": "r²SCAN+rVV10 on a slab, with HSE06 for the band edges that are marked so", "program": "dft", "known_error": "In our tests on ten faces, ionisation energies were on average 0.4 eV off in HSE06 and 0.8 in r²SCAN, and up to 1.1 and 1.7 too low (MgO), and seven faces' affinities 0.3 and 0.4 eV off on average, and up to 0.9 and 1.2; the surface energy is untested."}, "notes": ["Layers, chains or molecules can stay where the learned potential left them, with forces under the limit, so the outer atoms' moves are unsure.", "The cut breaks 2.9 Bi–F (2.43 Å) bonds per nm², for the two new faces together.", "The slab is bare and stoichiometric. A learned potential (PET-OMat) chose its cut and starting positions, from which r²SCAN+rVV10 relaxed it, with its middle held. A reconstruction may have been missed.", "The remaining notes are on the crystal's structure and ground state.", "Without spin–orbit coupling, the gap in r²SCAN+rVV10 of a compound of Pb, Bi or Po can be far wider than the real one, as it is in PbTe and Bi₂Te₃.", "With spin–orbit coupling a gap in r²SCAN+rVV10 is usually too narrow, so it needn't be nearer the real one than the gap without."], "caution": "Some of these results are doubtful; see the notes after them.", "structure": {"cell": {"a": 4.421, "b": 7.145, "c": 6.659, "beta": 86.03}, "sites": [["Bi", "2e", -0.0869, 0.25, 0.0629], ["N", "2e", 0.257, 0.25, 0.4631], ["N", "2e", 0.4801, 0.25, 0.5246], ["F", "2e", 0.399, 0.25, -0.0042], ["F", "4f", -0.0654, 0.0556, 0.8206]], "relaxed_in": "r²SCAN+rVV10", "starting_structure": "a calculated one from the Alexandria database", "slab": {"atoms": 72, "thickness_A": 18.1, "surface_cell": {"a": 4.42, "b": 15.76, "gamma": 91.7}}}, "values": {"surface_energy_J_per_m2": 0.21, "ionisation_energy_eV": 7.52, "electron_affinity_eV": 2.18, "ionisation_energy_hse06_eV": 8.08, "electron_affinity_hse06_eV": 1.78, "gap_at_face_eV": 5.33, "tensile_surface_stress_averaged_over_directions_N_per_m": -0.1, "outer_atoms_move_out_from_slab_middle_A": {"Bi": -0.09}}, "ground_state": {"method": "r²SCAN+rVV10", "program": "dft", "energy_above_hull_meV_per_atom": 102, "magnetic_order": "none"}, "notes_on_the_results": {"notes": ["The values leave out spin–orbit coupling, which takes the crystal's gap from 5.33 to 4.72 eV, and can move both band edges.", "Another cut of this face, which the learned potential puts about as low or lower, wasn't calculated to the end or failed a check.", "The remaining notes are on the crystal's structure and ground state.", "The crystal's relaxation moved far from the starting structure."]}, "run_times": {"this_property": ["The learned potential PET-OMat, first guess at the structure, which DFT may not use (12 atoms): 11 s on 4 vCPUs (Intel Xeon).", "The learned potential PET-OMat, screening and relaxations of candidate slabs, 3 runs (at most 128 atoms): from 2.4 min (1 face) to 7.2 min (15 faces) on 16 vCPUs (Intel Xeon), summing to 13 min.", "r²SCAN+rVV10 relaxation in a fixed cell, 10 runs (cell with vacuum): from 9 s (36 atoms, 12 k-points, 2 steps) to 3.1 min (84 atoms, 3 k-points, 21 steps) on 16 vCPUs, summing to 12 min.", "r²SCAN+rVV10 single point, 12 runs (cell with vacuum): from 5 s (24 atoms, 15 k-points) to 56 s (84 atoms, 6 k-points) on 16 vCPUs, summing to 4.8 min.", "r²SCAN+rVV10 single point, 5 runs: from 9 s (12 atoms, 60 k-points) to 18 s (24 atoms, 6 k-points, cell with vacuum) on 4 vCPUs (Intel Xeon), summing to 66 s.", "r²SCAN+rVV10 single point with band energies, 4 runs (cell with vacuum): from 16 s (36 atoms, 15 k-points, bands at 26 k-points) to 5.1 min (132 atoms, 6 k-points, bands at 10 k-points) on 16 vCPUs, summing to 6.5 min.", "r²SCAN+rVV10 single point with band energies, 2 runs (12 atoms, bands at 1 k-point): 7 s (24 k-points) and 8 s (45 k-points) on 4 vCPUs (Intel Xeon).", "HSE06 single point with band energies (12 atoms, 24 k-points, bands at 3 k-points): 7 s on 16 vCPUs (AMD EPYC).", "HSE06 single point, 4 runs (cell with vacuum): from 24 s (24 atoms, 6 k-points) to 1.9 min (84 atoms, 2 k-points) on 16 vCPUs, summing to 3.5 min.", "Together these used 11 vCPU-hours.", "These runs were for 6 cuts of its faces together."]}}